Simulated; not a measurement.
{"formula": "Cs2AcPu3O12", "space_group": "P-1", "property": "relaxed structure and formation energy", "method": {"name": "r²SCAN", "program": "dft", "known_error": "On compounds of Pa to Cm in our tests, with or without rVV10, it missed over 50 measured formation enthalpies by 0.07 to 0.08 eV per atom and 147 volumes by 2.2% on average."}, "notes": ["A learned potential took the relaxation's first steps, and DFT finished it. No distortion of lower symmetry was looked for, except any that an order of spins or orbitals brings, so the crystal may be unstable against one.", "The values with spin–orbit coupling rest on a further run, with no atom moved and the spins started along c. All the others leave it out. With Pa to Cm we haven't tested the coupling's effect on the formation energy against measurement, and it can differ much between functionals and between programs.", "The hull is built from a list of measured and predicted phases of these elements, in the same method. Most of those were relaxed by a learned potential and then loosely by DFT, which in a few left the potential's cell as it was.", "In our tests the cohesive energies of Th to Cm missed by up to 1 eV per atom.", "The density takes Pu's mass number as 244.", "A label such as Pu1 counts that element's sites, in the structure's order.", "The formation energy is relative to bcc Cs, fcc Ac, distorted δ-Pu (not its usual form, antiferromagnetic in r²SCAN, unlike the real metal) and O₂ molecules.", "A partly filled 5f shell has several states in r²SCAN, and a calculation can end in one that is up to 0.1 eV per atom above the lowest, with another gap and another ranking of the magnetic orders. An order of the 5f electrons can distort a crystal far more here than it really does: in our tests it strained a cubic one by 3.5%.", "The moments on plutonium are the spins alone, without the orbital moment, which opposes the spin and is usually as large or larger. The real moments on plutonium, and their order, may be quite different, or they may vanish.", "Actinium and plutonium have no stable isotopes, so this crystal is radioactive.", "With spin–orbit coupling a gap in r²SCAN is usually too narrow, so it needn't be nearer the real one than the gap without.", "r²SCAN can choose the wrong magnetic order, or give one to a crystal that really has none."], "caution": "Some of these results are doubtful; see the notes after them.", "structure": {"cell": {"a": 7.205, "b": 7.494, "c": 7.526, "alpha": 64.44, "beta": 65.5, "gamma": 65.16}, "sites": [["Cs", "2i", 0.364, 0.3905, 0.3954], ["Ac", "1a", 0, 0, 0], ["Pu", "1b", 0, 0, 0.5], ["Pu", "1c", 0, 0.5, 0], ["Pu", "1d", 0.5, 0, 0], ["O", "2i", 0.0082, 0.7056, 0.6722], ["O", "2i", 0.1924, 0.6076, 0.9911], ["O", "2i", 0.1938, 0.9871, 0.6133], ["O", "2i", 0.2275, 0.2496, 0.887], ["O", "2i", 0.2316, 0.8902, 0.2488], ["O", "2i", 0.469, 0.8619, 0.8746]], "relaxed_in": "r²SCAN", "before_relaxation": {"source": "a calculated one from the Alexandria database", "space_group": "R-3m", "cell": {"a": 8.232, "c": 17.176}, "sites": [["Cs", "6c", 0, 0, 0.39], ["Ac", "3a", 0, 0, 0], ["Pu", "9d", 0.5, 0, 0.5], ["O", "18h", 0.1179, 0.8821, 0.1503], ["O", "18h", 0.1586, 0.8414, 0.7232]]}}, "values": {"formation_energy_eV_per_atom": -2.758, "energy_above_hull_meV_per_atom": 0, "cohesive_energy_eV_per_atom": 5.46, "band_gap_eV": 1.09, "gap_is_direct": false, "least_direct_gap_eV": 1.13, "density_g_per_cm3": 7.38, "volume_Å3_per_atom": 17.72, "magnetic_order": "ferrimagnetic", "kind_of_order_is_decided_in_this_method": false, "net_moment_μB_per_formula_unit": 3.0, "formation_energy_with_spin_orbit_eV_per_atom": -2.836, "band_gap_with_spin_orbit_eV": 0.91, "dimensions_of_bonding": 3, "is_polar": false, "nearest_neighbours_Å": {"Pu–O": 1.8, "Ac–O": 2.64, "Cs–O": 2.92}, "neighbours": {"Cs": "9 O at 2.92 to 3.35 Å", "Ac": "10 O at 2.64 to 2.94 Å", "Pu1": "6 O (2 at 1.87, 2 at 2.01 and 2 at 2.15 Å) [PuO₆ octahedron, uneven bonds, angles 83 to 97°]", "Pu2 and Pu3": "6 O (2 at 1.80 to 1.84 and 4 at 2.14 to 2.27 Å, the nearest two 180° apart) [PuO₆ octahedron, uneven bonds, angles 81 to 99°]", "O1": "2 Pu at 2.01 and 2.27 Å (139° apart) and 2 Cs at 3.32 and 3.35 Å", "O2 and O3": "1 Pu at 1.84 to 1.87 Å, 1 Ac at 2.68 to 2.69 Å and 2 Cs at 3.24 to 3.31 Å", "O4 and O5": "2 Pu at 2.14 to 2.24 Å (130 to 132° apart), 1 Ac at 2.64 to 2.66 Å and 1 Cs at 3.20 to 3.23 Å", "O6": "1 Pu at 1.80 Å, 1 Cs at 2.92 Å and 1 Ac at 2.94 Å"}, "shortest_distances_of_other_pairs_Å": {"Ac–Pu": 3.6, "Pu–Pu": 3.96}, "lowest_mixture_of_other_formulas": [{"formula": "CsPuO4", "space_group": "P2_1/c", "share_of_atoms": 0.667, "formation_energy_eV_per_atom": -2.418, "structure_is_by_analogy": true}, {"formula": "AcPuO4", "space_group": "C2/c", "share_of_atoms": 0.333, "formation_energy_eV_per_atom": -3.421, "structure_is_from": "our own calculations"}], "energy_above_that_mixture_meV_per_atom": -5}, "notes_on_the_results": {"notes": ["The crystal's relaxation moved far from the starting structure.", "The crystal's relaxation began in space group R-3m with 18 atoms in the primitive cell, and didn't keep that symmetry.", "Through its 10 O, Ac shares faces with 2 Pu, and edges with 4 Pu. Through their 6 O, Pu1 and Pu2 each share edges with 2 Ac, and corners with 4 Pu (Pu–O–Pu 130 to 139°). Through its 6 O, Pu3 shares faces with 2 Ac, and corners with 4 Pu (Pu–O–Pu 130 to 132°). That count leaves out Cs.", "Another structure of this formula, one from Alexandria in space group C2/m, lies 10 meV per atom above the crystal.", "The magnetic order is undecided, since the lowest states are too close to rank with confidence.", "The gap depends on the order: in r²SCAN, though on other k-points, another state, with opposed spins and no net moment, has a gap that is about 0.1 eV narrower.", "The band gap is indirect, from Γ to the zone-boundary point k = (0.5, 0, 0.5). Both edges of the gap belong to the majority spin. The least direct gap within one spin lies at Γ. r²SCAN puts the filled 5f levels of plutonium too high and the empty ones too low, so the real gap may be much wider than r²SCAN's, as it was by 1.5 to 2 eV in our tests of three dioxides. Here k is in the reciprocal axes of the conventional cell."]}, "run_times": {"relaxation_and_ground_state": ["The learned potential PET-OMat, first guess at the structure, which DFT may not use (18 atoms): 8 s on 4 vCPUs (AMD EPYC).", "r²SCAN single point, 25 runs: from 12 s (18 atoms, 4×4×4 k-mesh, light settings) to 13 min (18 atoms, 5×5×5 k-mesh, spin-polarised) on 4 vCPUs, summing to 91 min.", "r²SCAN single point, 27 runs (spin-polarised): from 13 s to 7.4 min (both of those: 36 atoms, 32 k-points, light settings) on 16 vCPUs, summing to 39 min.", "r²SCAN relaxation, 8 runs (spin-polarised): from 90 s (18 atoms, 5×5×5 k-mesh, 9 steps) to 29 min (36 atoms, 108 k-points, 19 steps) on 16 vCPUs, summing to 76 min.", "r²SCAN relaxation, 3 runs (18 atoms, spin-polarised): from 11 min (36 k-points, 2 steps) to 31 min (60 k-points, 11 steps) on 4 vCPUs (Intel Xeon), summing to 54 min.", "r²SCAN single point with band energies (18 atoms, 5×5×5 k-mesh, bands at 126 k-points, spin-polarised): 4.9 min on 16 vCPUs (Intel Xeon).", "r²SCAN single point with band energies, 2 runs (18 atoms, spin-polarised): 90 s (3×3×3 k-mesh, bands at 15 k-points) and 6.7 min (5×5×5 k-mesh, bands at 36 k-points) on 4 vCPUs (Intel Xeon).", "r²SCAN+SOC single point with band energies (18 atoms, 3×3×3 k-mesh, bands at 15 k-points): 14 min on 4 vCPUs (Intel Xeon).", "r²SCAN+SOC single point with band energies (18 atoms, 3×3×3 k-mesh, with a search for the band edges over many further k-points): 16 min on 16 vCPUs (Intel Xeon).", "Together these used 47 vCPU-hours."]}}